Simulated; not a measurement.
{"formula": "Y12Zn6Sn", "space_group": "Im-3", "property": "electric field gradients and quadrupole couplings", "method": {"name": "r²SCAN", "program": "dft", "known_error": "In our tests on 74 crystals, 83 quadrupole couplings of various elements lay typically 10% from the measured ones, and within 25% four times in five, though small ones can be far off."}, "notes": ["The gradients are for atoms at rest. Vzz is the tensor's principal value of largest size. A coupling is the size of eQVzz/h, for the isotope's tabulated quadrupole moment Q (Stone, IAEA, INDC(NDS)-0833, 2021).", "Spin–orbit coupling is left out, which can move the gradients at and beside Sn. In our tests it moved some heavy elements' by next to nothing, and Bi's in Bi₂Se₃ by over half."], "caution": "Some of these results are doubtful; see the notes after them.", "structure": {"cell": {"a": 10.03}, "sites": [["Y", "24g", 0, 0.1912, 0.2941], ["Zn", "12e", 0.1217, 0, 0.5], ["Sn", "2a", 0, 0, 0]], "relaxed_in": "r²SCAN", "starting_structure": "a calculated one from the Alexandria database"}, "values": {"sites": {"Y": {"Vzz_1e21_V_per_m2": -4.24, "asymmetry": 0.29}, "Zn": {"Vzz_1e21_V_per_m2": -3.86, "asymmetry": 0.2, "Vzz_axis": "along ⟨100⟩", "isotope": "67Zn", "quadrupole_coupling_size_MHz": 11.4, "highest_NQR_line_MHz": 3.39}, "Sn": {"Vzz_1e21_V_per_m2": 0.0}}}, "ground_state": {"method": "r²SCAN", "program": "dft", "energy_above_hull_meV_per_atom": 77, "magnetic_order": "none"}, "notes_on_the_results": {"notes": ["At Y, a coarser mesh of k-points may change the gradient by up to a quarter, or by 0.04 × 10²¹ V/m² where it is small."]}, "run_times": {"this_property": ["r²SCAN single point with electric field gradients, 2 runs (19 atoms): 8 s (6×6×6 k-mesh) and 12 s (8×8×8 k-mesh) on 16 vCPUs (AMD EPYC)."]}}